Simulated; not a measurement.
{"formula": "LaPdSb", "space_group": "P6_3/mmc", "property": "electron–phonon coupling and superconductivity", "method": {"name": "An attempt at harmonic phonons and their coupling to the electrons by linear response in PBEsol, with spin–orbit coupling", "program": "dft", "known_error": "In our tests on 11 heavy superconductors it gave 0.4 to 3.4 times the measured transition temperatures, and typically 0.8 times."}, "notes": ["The second relaxation and the linear response have no dispersion forces.", "The second relaxation has no spin–orbit coupling.", "It's in PBEsol since we don't run r²SCAN's linear response with spin–orbit coupling."], "values": {"electron_phonon_coupling_lambda": null, "superconducting_temperature_K": null}, "structure": {"cell": {"a": 4.612, "c": 8.206}, "sites": [["La", "2a", 0, 0, 0], ["Pd", "2c", "1/3", "2/3", 0.25], ["Sb", "2d", "1/3", "2/3", 0.75]], "relaxed_in": "r²SCAN+rVV10", "starting_structure": "a calculated one from the Materials Project"}, "ground_state": {"method": "r²SCAN+rVV10", "program": "dft", "energy_above_hull_meV_per_atom": 0, "magnetic_order": "none"}, "notes_on_the_results": {"notes": ["No value is given. In PBEsol it has an imaginary harmonic phonon, of 6.3i meV at Γ. The crystal may distort, or be held by its atoms' own motion, or the functional may be wrong. In that phonon, Pd has 66% of the atoms' mean square displacement and Sb 33%. That displacement is 100% along c. Of the mean square motion between Pd and its nearest neighbours (Sb), nearly all is across the bonds. For the linear response, the crystal was first relaxed again in PBEsol, where its volume is 2.6% smaller."]}, "run_times": {"this_property": ["PBEsol single point, 2 runs (6 atoms): 4 s (75 k-points) and 9 s (726 k-points) on 4 vCPUs (AMD EPYC).", "PBEsol relaxation (6 atoms, 320 k-points, 5 steps): 9 s on 4 vCPUs (AMD EPYC).", "PBEsol+SOC DFPT electron–phonon coupling with its ground state, Boltzmann resistivity and Eliashberg equations, stopped early after an imaginary phonon (6 atoms, 144 k-points, 18-point q-mesh): 2.6 min on 60 vCPUs (AMD EPYC).", "Together these used 2.6 vCPU-hours."]}}